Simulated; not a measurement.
{"formula": "Ti4Fe3Co2", "space_group": "P-3m1", "property": "electric field gradients and quadrupole couplings", "method": {"name": "r²SCAN", "program": "dft", "known_error": "In our tests on 74 crystals, none a known magnet or with a U, 83 quadrupole couplings lay typically 10% from the measured ones, but small ones can be far off, and in four salts with nearly degenerate d orbitals Fe's Mössbauer splittings were mostly 1.6 to 3 times too large."}, "notes": ["The gradients are for atoms at rest. Vzz is the tensor's principal value of largest size. A coupling is the size of eQVzz/h, for the isotope's tabulated quadrupole moment Q (Stone, IAEA, INDC(NDS)-0833, 2021). A site's number counts its element's sites in the structure's order.", "The gradients are those of the magnetic state, whose order, uneven filling of the orbitals or slight distortion can give a site a gradient or an asymmetry that the structure's symmetry forbids. Where it makes a site's atoms differ, the largest is given. An NQR line leaves out the hyperfine field of that order, which would split it.", "The remaining notes are on the crystal's structure and ground state.", "r²SCAN puts the magnetic metals Cr, Fe and Co too low in energy beside many of their compounds, so one that has been made can seem unstable, most of all where that element is among its competing phases.", "r²SCAN can give a metal moments that are too large, or that the real one lacks, and can choose the wrong order."], "values": {"sites": {"Ti1": {"Vzz_1e21_V_per_m2": 1.26, "asymmetry": 0.0, "isotope": "49Ti", "quadrupole_coupling_size_MHz": 7.51, "highest_NQR_line_MHz": 1.61}, "Ti2": {"Vzz_1e21_V_per_m2": 0.42, "asymmetry": 0.0, "isotope": "49Ti", "quadrupole_coupling_size_MHz": 2.52, "highest_NQR_line_MHz": 0.541}, "Fe1": {"Vzz_1e21_V_per_m2": 0.61, "asymmetry": 0.0}, "Fe2": {"Vzz_1e21_V_per_m2": 2.11, "asymmetry": 0.0}, "Co": {"Vzz_1e21_V_per_m2": -0.82, "asymmetry": 0.0, "Vzz_axis": "along c (along its bonds to Fe and Ti)", "isotope": "59Co", "quadrupole_coupling_size_MHz": 8.34, "highest_NQR_line_MHz": 1.79}}}, "structure": {"cell": {"a": 4.193, "c": 7.847}, "sites": [["Ti", "2c", 0, 0, 0.3269], ["Ti", "2d", "1/3", "2/3", 0.1068], ["Fe", "1a", 0, 0, 0], ["Fe", "2d", "1/3", "2/3", 0.4563], ["Co", "2d", "1/3", "2/3", 0.7759]], "relaxed_in": "r²SCAN", "starting_structure": "a calculated one from the Alexandria database"}, "ground_state": {"method": "r²SCAN", "program": "dft", "energy_above_hull_meV_per_atom": 49, "magnetic_order": "ferrimagnetic"}, "notes_on_the_results": {"notes": ["By Löwdin's projections, Co's d orbitals hold 7.79 electrons, and dxy + dx²−y² − (dxz + dyz)/2 − dz² is +0.02, with z along the axis of Vzz. These counts move charge from anions to cations, so they compare only between sites with like neighbours, and to about 0.03 electron. A positive imbalance makes Vzz more positive, but uneven p orbitals, which aren't counted, often outweigh it.", "At Ti1, Ti2, Fe1 and Fe2, a coarser mesh of k-points may change the gradient by up to a quarter, or by 0.04 × 10²¹ V/m² where it is small."]}, "run_times": {"this_property": ["r²SCAN single point with electric field gradients, 2 runs (9 atoms, spin-polarised): 58 s (1,800 k-points) and 2.1 min (4,400 k-points) on 16 vCPUs (AMD EPYC).", "r²SCAN single point (9 atoms, 972 k-points, spin-polarised): 42 s on 16 vCPUs (AMD EPYC).", "Together these used 61 vCPU-minutes."]}}